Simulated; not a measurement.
{"formula": "Ni8In2Sb", "space_group": "C2/m", "property": "Mössbauer parameters", "of": {"nucleus": "121Sb"}, "method": {"name": "r²SCAN", "program": "dft", "known_error": "In our tests its isomer shifts missed 16 measured ones by 0.5 mm/s on average, and its quadrupole couplings missed 83 measured ones of various elements, three of them Sb's, by 10% in the median."}, "notes": ["The parameters are for atoms at rest. Velocities are for the γ ray of 37.13 keV. The coupling is eQVzz, for the ground level's tabulated quadrupole moment Q of −543 mb (Stone, IAEA, INDC(NDS)-0833, 2021).", "The isomer shift is against InSb, from the density at the nucleus by a straight line that is fitted to the measured shifts of 16 sites. In our tests that line put InSb itself at +0.47 mm/s, and not at zero. How well it ranks similar crystals hasn't been tested.", "Spin–orbit coupling is left out, which can move the gradients at and beside In and Sb. In our tests it moved some heavy elements' by next to nothing, and Bi's in Bi₂Se₃ by over half."], "caution": "The crystal's structure or ground state is in some doubt; see the notes after the results.", "structure": {"cell": {"a": 13.227, "b": 3.822, "c": 5.852, "beta": 106.71}, "sites": [["Ni", "4i", 0.0841, 0, 0.455], ["Ni", "4i", 0.1747, 0, 0.9084], ["Ni", "4i", 0.3605, 0, 0.8268], ["Ni", "4i", 0.4657, 0, 0.2828], ["In", "4i", 0.2831, 0, 0.3463], ["Sb", "2a", 0, 0, 0]], "relaxed_in": "r²SCAN", "starting_structure": "a guess, made by putting other elements into a known structure and scaling its cell"}, "values": {"sites": {"Sb": {"isomer_shift_mm_per_s": 3.37, "quadrupole_coupling_mm_per_s": 2.17, "Vzz_1e21_V_per_m2": -4.95, "asymmetry": 0.42, "Vzz_axis": "towards a neighbouring Ni"}}}, "ground_state": {"method": "r²SCAN", "program": "dft", "energy_above_hull_meV_per_atom": 103, "magnetic_order": "none"}, "notes_on_the_results": {"notes": ["By Löwdin's projections, Sb's valence shell holds 1.57 s and 3.64 p electrons, of which the p orbital along the axis of Vzz holds 1.22 electrons, and the two across it 1.21 each on average. These counts move charge from anions to cations, so they compare only between sites with like neighbours, and to about 0.03 electron. In our tests an imbalance of under 0.2 electron followed the gradient poorly. In a few test crystals an s electron was worth about −19 mm/s of shift, and a p electron +1.", "The remaining notes are on the crystal's structure and ground state.", "The crystal's relaxation moved far from the starting structure."]}, "run_times": {"this_property": ["r²SCAN single point with electric field gradients, 2 runs (11 atoms): 25 s (720 k-points) and 37 s (1,440 k-points) on 16 vCPUs (AMD EPYC).", "r²SCAN single point (11 atoms, 720 k-points): 32 s on 16 vCPUs (AMD EPYC).", "Together these used 25 vCPU-minutes."]}}